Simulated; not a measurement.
{"formula": "SrHgNpI6", "space_group": "P312", "property": "band gap", "method": {"name": "HSE06, without phonons or spin–orbit coupling", "program": "dft", "known_error": "We have no test on such magnets, and in our tests on four magnetic dioxides of actinides HSE06 missed the measured gap by 0.3 eV on average."}, "notes": ["Whether the gap is direct is judged in the zone of the magnetic cell, which is twice as large as the crystal's primitive cell and folds its bands.", "HSE06 with spin–orbit coupling isn't set up here for magnets.", "Spin–orbit coupling, which is left out, splits a partly filled f shell, and may change this gap markedly.", "The remaining notes are on the crystal's structure and ground state.", "A partly filled 5f shell has several states in r²SCAN, and a calculation can end in one that is up to 0.1 eV per atom above the lowest, with another gap and another ranking of the magnetic orders.", "The ground state's moments on neptunium are the spins alone, without the orbital moments that spin–orbit coupling brings. The real moments on neptunium, and their order, may be quite different, or they may vanish.", "r²SCAN puts the filled 5f levels of neptunium too high and the empty ones too low, so the real gap may be much wider than r²SCAN's, as it was by 1.5 to 2 eV in our tests of three dioxides.", "The ground state's band edges weren't searched for again with spin–orbit coupling, so its gap with that may be too wide. The ground state's two gaps alone don't show whether spin–orbit coupling has inverted the bands.", "r²SCAN+rVV10 can choose the wrong magnetic order, or give one to a crystal that really has none."], "caution": "The crystal's structure or ground state is in some doubt; see the notes after the results.", "values": {"band_gap_eV": 0.57, "gap_type": "indirect", "least_direct_gap_eV": 0.7, "band_gap_with_spin_orbit_eV": null}, "structure": {"cell": {"a": 8.065, "c": 7.394}, "sites": [["Sr", "1a", 0, 0, 0], ["Hg", "1d", "1/3", "2/3", 0.5], ["Np", "1e", "2/3", "1/3", 0], ["I", "6l", 0.357, 0.0387, 0.7587]], "relaxed_in": "r²SCAN+rVV10", "starting_structure": "a calculated one from the Alexandria database"}, "ground_state": {"method": "r²SCAN+rVV10", "program": "dft", "energy_above_hull_meV_per_atom": 138, "band_gap_eV": 0.27, "band_gap_with_spin_orbit_eV": 0.16, "magnetic_order": "antiferromagnetic"}, "notes_on_the_results": {"notes": ["The remaining notes are on the crystal's structure and ground state.", "The crystal's relaxation moved far from the starting structure.", "The crystal's strongest bonds, judged by their lengths, formed layers before its relaxation, and now form a three-dimensional network."]}, "run_times": {"this_property": ["HSE06 single point with band energies, 3 runs (18 atoms, 12 k-points, bands at 3 k-points, spin-polarised): 13 to 19 min each on 32 vCPUs (Intel Xeon), summing to 50 min.", "PBEsol+U single point, 2 runs (18 atoms, 4 k-points, spin-polarised): 24 to 44 s each on 4 vCPUs (Intel Xeon).", "PBEsol+U search for the lowest filling of the orbitals (18 atoms, 4 k-points, spin-polarised, light settings): 35 s on 4 vCPUs (Intel Xeon).", "Together these used 27 vCPU-hours."]}}